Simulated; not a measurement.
{"material": "amorphous SiO₂/largely crystalline HfO₂ with an oxide layer of 75% Gd and 25% In", "family": "dipole layers between amorphous silica and largely crystalline hafnia", "design": {"dopant": "Gd", "codopant": "In", "share": 25}, "added_cations_1e14_per_cm2": {"Gd": 5.44, "In": 1.81}, "method": "Learned potentials made this structure. NEP89 quenched the two films, and PET-MAD relaxed them, and then, with every mass set to 25 u, melted the middle of the stack at 5000 K, held it at 3200 K for 4.5 ps, cooled it to 1400 K in 9 ps and then to 100 K, and relaxed it. r²SCAN in VASP at 420 eV (PAW, Γ point, dipole correction) then relaxed it for up to 12 steps, towards 0.12 eV/Å. Atoms tagged 0 stayed where the potentials put them, and those tagged 2 moved as one body. A threshold shift is the vacuum step of a blank, which is the same stack with a layer of HfO₂, less this stack's. The learned potential is poor for open 4f shells, so it melted Y in place of Gd, and only the DFT relaxation tells the two apart. There Gd is trivalent, with its 4f electrons held in the core, so their levels are left out of the gap. Our DFT code has no PAW file of Eu, Gd or Yb with 4f in the core, so VASP calculated these cells. The undoped ones are our DFT code's.", "check_against_measurements": "This method missed its check: for six elements, differences between mean shifts were 0.32 V off, where 0.25 was allowed and predicting no change gives 0.44. That supports a large change's direction, and not its size. The other quantities are unchecked. Measured with Gd alone, in other stacks: about −0.35 V from a cap of unknown dose, though +0.11 V without the gate's silicon overlayer (Caraveo-Frescas et al., Applied Physics Letters, 2012). No measured shift was compared for In.", "limits": "There is no silicon channel, gate metal or fixed charge, and the layer was put at the interface by hand. The potentials have no explicit long-range electrostatics. PET-MAD's energies favour large dipoles more than r²SCAN's do, so it probably exaggerates differences between layers. The slab's free faces can set its gap. The melt's height is fixed by an assumed volume for each oxide, which the added thickness mostly repeats.", "note": "This is one small glass. Its step scatters from glass to glass by 0.6 to 1.2 V, depending on the layer, so only the mean of many is a prediction. A state's shares are of its weight inside VASP's PAW spheres, and another division would give other shares.", "zero_of_the_shifts": "The blank only adds HfO₂ to HfO₂, which should shift nothing, yet its vacuum step lies 0.26 ± 0.05 V from that of the stack with no layer, for an unknown cause. So the zero of these shifts is unsure by about that much, and those from the blank were mostly more negative than the measured ones.", "threshold_shift_of_all_cells_V": {"mean": -0.324, "standard_error": 0.075, "cells": 127, "mean_from_the_stack_with_no_layer": -0.064}, "r2SCAN": {"vacuum_step_hafnia_less_silica_eV": -1.001, "slab_gap_eV": 3.832, "highest_filled_state_shares": {"O": 0.97, "Si": 0.01, "Hf": 0.0, "Gd": 0.03, "In": 0.0}, "lowest_empty_state_shares": {"O": 0.42, "Si": 0.03, "Hf": 0.08, "Gd": 0.06, "In": 0.41}, "threshold_shift_V": -0.584, "largest_force_left_eV_per_angstrom": 0.075, "dopants": {"Gd": {"effective_coordination_number": 5.88, "oxygen_bond_angstrom": 2.321, "share_of_its_oxygens_on_Si": 0.43, "share_of_its_oxygens_on_Hf": 0.61}, "In": {"effective_coordination_number": 5.04, "oxygen_bond_angstrom": 2.164, "share_of_its_oxygens_on_Si": 0.5, "share_of_its_oxygens_on_Hf": 0.5}}, "Si_O_Si_bridges": 41, "oxygens_on_one_Si": 14, "O_O_bonds": 0}, "structure_from_the_learned_potentials": {"cell_angstrom": [10.5, 10.5, 29.0], "elements": "O O Si O O O O Si O O O Si O O O Si O Si Si O O O O O O O Si O Si Si O O O Si O O Si O Si O Si O O O O Si O O Si O Si O O O O Si O O Si O O Si Si O O Si Si O Si Si O O O Hf O Hf O Hf Hf Hf Hf Hf O O O O O Hf O O O O O O O Hf O Hf O Hf O Hf O O Hf O Hf O Hf O O O Hf O O O O Hf O O O O O Hf O Hf Hf O O O Hf O Hf O O O O Hf O Hf O O O O Gd O O O O O O Gd O O Gd Gd O Gd O O In In O Gd", "tags": "01110110011110011111010011011001010100000110011000001100011110110000110111122212122222121112121122212221112212111122212212121121121111112222212111111111111111111111", "positions_angstrom": [[8.967, 6.445, 8.145], [0.044, 1.384, 15.213], [1.928, 2.515, 11.656], [5.056, 6.901, 9.588], [9.405, 0.626, 8.031], [1.978, 7.543, 17.275], [9.543, 4.984, 10.365], [9.169, 3.607, 6.276], [5.308, 5.463, 5.317], [6.079, 8.979, 14.632], [7.583, 1.033, 12.746], [7.973, 1.492, 11.248], [3.707, 0.353, 14.049], [7.286, 8.563, 7.909], [1.901, 3.538, 7.558], [1.727, 10.01, 10.816], [8.66, 2.94, 11.374], [2.067, 4.328, 8.954], [9.742, 10.343, 9.377], [2.968, 9.598, 9.819], [4.008, 9.13, 7.398], [3.633, 4.751, 9.15], [6.119, 5.39, 7.75], [0.86, 5.498, 8.818], [4.715, 0.775, 11.698], [8.072, 3.32, 14.052], [3.455, 10.267, 8.393], [9.802, 5.149, 12.98], [4.268, 1.526, 13.067], [6.698, 5.622, 6.198], [3.082, 10.198, 5.236], [0.749, 0.128, 9.698], [2.336, 0.606, 7.569], [7.21, 1.991, 14.006], [7.866, 4.524, 5.851], [1.882, 3.293, 10.222], [9.377, 0.523, 6.404], [7.292, 7.122, 5.842], [1.704, 3.716, 5.955], [3.676, 7.601, 5.102], [1.979, 0.696, 5.975], [5.902, 9.461, 10.196], [8.894, 0.323, 10.65], [3.804, 6.419, 7.282], [4.608, 0.813, 8.916], [7.576, 8.452, 15.005], [6.686, 1.564, 10.274], [8.884, 2.026, 5.952], [8.414, 7.812, 8.819], [9.402, 3.874, 7.861], [4.685, 5.792, 8.473], [0.396, 0.261, 5.827], [1.958, 0.904, 11.663], [1.246, 8.839, 11.792], [2.661, 4.949, 5.392], [9.754, 5.168, 8.766], [0.123, 4.007, 5.594], [3.846, 9.465, 16.373], [9.703, 4.132, 11.729], [5.327, 7.744, 12.065], [7.539, 7.488, 10.2], [7.172, 8.71, 6.275], [2.04, 7.252, 15.66], [7.53, 6.854, 15.403], [8.358, 9.813, 5.906], [4.127, 9.036, 5.781], [3.829, 6.07, 5.699], [2.122, 2.226, 5.399], [5.946, 7.862, 10.581], [5.458, 0.498, 10.269], [5.762, 9.239, 5.609], [9.654, 8.746, 9.154], [7.38, 1.838, 19.961], [7.314, 3.387, 18.338], [0.388, 4.48, 20.211], [3.85, 9.467, 22.363], [0.348, 5.586, 23.843], [2.097, 1.63, 23.466], [0.372, 8.619, 18.348], [7.345, 4.223, 22.373], [3.745, 2.966, 18.017], [2.098, 6.883, 23.471], [9.088, 5.633, 21.891], [7.35, 8.031, 23.898], [9.085, 0.382, 21.88], [0.347, 8.028, 23.894], [3.959, 9.75, 20.152], [0.347, 4.22, 22.368], [7.49, 7.112, 19.862], [5.112, 4.526, 17.914], [7.301, 9.767, 20.203], [5.6, 8.352, 22.082], [9.168, 7.292, 17.917], [2.096, 5.632, 21.888], [3.776, 4.502, 20.3], [9.193, 0.426, 16.426], [7.345, 2.778, 23.896], [7.347, 9.469, 22.363], [9.094, 3.106, 22.079], [9.186, 5.989, 19.792], [9.096, 8.353, 22.079], [0.346, 9.468, 22.365], [7.342, 0.336, 23.837], [0.497, 7.009, 19.685], [7.399, 8.552, 18.463], [0.361, 9.758, 20.191], [9.093, 1.632, 23.465], [5.596, 3.106, 22.082], [2.158, 5.66, 19.785], [5.599, 5.635, 21.889], [9.176, 4.582, 18.399], [5.559, 2.173, 13.904], [1.998, 0.695, 19.768], [1.747, 1.823, 17.923], [3.849, 0.333, 23.836], [2.099, 3.103, 22.076], [0.348, 2.776, 23.889], [9.06, 0.767, 19.859], [5.594, 0.383, 21.878], [3.848, 8.027, 23.893], [7.266, 4.483, 20.066], [2.098, 8.353, 22.079], [10.476, 4.06, 16.309], [5.599, 6.882, 23.476], [5.707, 7.368, 17.825], [3.891, 8.685, 18.276], [5.595, 1.629, 23.466], [7.351, 4.54, 16.663], [2.13, 9.794, 18.349], [0.339, 0.335, 23.836], [5.636, 0.704, 19.764], [0.242, 9.656, 16.539], [0.349, 3.317, 18.331], [3.554, 7.068, 19.456], [3.566, 6.661, 15.285], [9.026, 1.961, 17.867], [7.344, 5.586, 23.853], [9.096, 6.883, 23.475], [3.844, 2.775, 23.895], [3.848, 4.219, 22.37], [2.094, 0.38, 21.883], [5.702, 9.883, 18.201], [3.847, 5.585, 23.845], [5.797, 1.987, 18.006], [5.494, 5.906, 19.704], [9.088, 9.897, 18.387], [0.588, 6.552, 15.238], [1.956, 8.51, 14.552], [2.128, 4.379, 18.187], [8.852, 8.707, 14.055], [3.219, 2.758, 12.66], [5.426, 0.46, 16.128], [7.483, 1.153, 15.382], [0.525, 3.126, 12.304], [2.088, 0.336, 15.966], [4.165, 8.552, 13.751], [7.797, 9.288, 16.426], [0.105, 7.728, 13.368], [3.791, 1.762, 19.66], [3.758, 1.921, 16.341], [9.166, 5.73, 16.377], [10.106, 3.301, 14.461], [0.261, 1.865, 19.929], [5.639, 5.87, 16.219]]}, "structure_after_r2SCAN": {"cell_angstrom": [10.5, 10.5, 29.0], "elements": "O O Si O O O O Si O O O Si O O O Si O Si Si O O O O O O O Si O Si Si O O O Si O O Si O Si O Si O O O O Si O O Si O Si O O O O Si O O Si O O Si Si O O Si Si O Si Si O O O Hf O Hf O Hf Hf Hf Hf Hf O O O O O Hf O O O O O O O Hf O Hf O Hf O Hf O O Hf O Hf O Hf O O O Hf O O O O Hf O O O O O Hf O Hf Hf O O O Hf O Hf O O O O Hf O Hf O O O O Gd O O O O O O Gd O O Gd Gd O Gd O O In In O Gd", "tags": "01110110011110011111010011011001010100000110011000001100011110110000110111122212122222121112121122212221112212111122212212121121121111112222212111111111111111111111", "positions_angstrom": [[8.967, 6.445, 8.145], [-0.055, 1.394, 15.079], [1.902, 2.54, 11.616], [5.068, 6.92, 9.554], [9.405, 0.626, 8.031], [1.857, 7.58, 17.134], [9.517, 5.023, 10.351], [9.169, 3.607, 6.276], [5.308, 5.463, 5.317], [5.99, 9.036, 14.47], [7.542, 1.06, 12.653], [8.007, 1.479, 11.17], [3.676, 0.406, 13.936], [7.286, 8.563, 7.909], [1.901, 3.538, 7.558], [1.744, 10.024, 10.788], [8.711, 2.916, 11.258], [2.066, 4.339, 8.942], [9.77, 10.33, 9.357], [2.988, 9.596, 9.815], [4.008, 9.13, 7.398], [3.629, 4.76, 9.152], [6.119, 5.39, 7.75], [0.86, 5.498, 8.818], [4.73, 0.869, 11.614], [8.041, 3.375, 13.887], [3.455, 10.267, 8.393], [9.757, 5.184, 12.926], [4.244, 1.586, 12.978], [6.698, 5.622, 6.198], [3.082, 10.198, 5.236], [0.778, 0.125, 9.654], [2.336, 0.606, 7.569], [7.178, 2.047, 13.888], [7.866, 4.524, 5.851], [1.858, 3.296, 10.184], [9.377, 0.523, 6.404], [7.292, 7.122, 5.842], [1.704, 3.716, 5.955], [3.676, 7.601, 5.102], [1.979, 0.696, 5.975], [5.91, 9.464, 10.21], [8.94, 0.284, 10.648], [3.804, 6.419, 7.282], [4.608, 0.813, 8.916], [7.483, 8.505, 14.823], [6.752, 1.538, 10.157], [8.884, 2.026, 5.952], [8.414, 7.812, 8.819], [9.402, 3.874, 7.861], [4.685, 5.792, 8.473], [0.396, 0.261, 5.827], [1.935, 0.926, 11.633], [1.286, 8.835, 11.742], [2.661, 4.949, 5.392], [9.754, 5.168, 8.766], [0.123, 4.007, 5.594], [3.773, 9.447, 16.176], [9.674, 4.146, 11.693], [5.318, 7.696, 12.034], [7.55, 7.495, 10.202], [7.172, 8.71, 6.275], [1.914, 7.291, 15.525], [7.467, 6.903, 15.194], [8.358, 9.813, 5.906], [4.127, 9.036, 5.781], [3.829, 6.07, 5.699], [2.122, 2.226, 5.399], [5.951, 7.861, 10.568], [5.498, 0.51, 10.228], [5.762, 9.239, 5.609], [9.671, 8.735, 9.131], [7.294, 1.904, 19.763], [7.26, 3.427, 18.148], [0.311, 4.553, 20.006], [3.759, 9.557, 22.136], [0.258, 5.676, 23.616], [2.006, 1.72, 23.239], [0.281, 8.67, 18.177], [7.254, 4.313, 22.146], [3.651, 3.04, 17.842], [2.007, 6.973, 23.244], [8.997, 5.723, 21.664], [7.259, 8.121, 23.67], [8.995, 0.472, 21.652], [0.257, 8.118, 23.666], [3.858, 9.822, 19.948], [0.257, 4.31, 22.141], [7.421, 7.186, 19.651], [4.991, 4.594, 17.674], [7.208, 9.844, 19.996], [5.51, 8.442, 21.855], [9.089, 7.351, 17.732], [2.006, 5.722, 21.66], [3.673, 4.569, 20.079], [9.099, 0.446, 16.275], [7.254, 2.868, 23.668], [7.256, 9.559, 22.136], [9.003, 3.196, 21.852], [9.097, 6.049, 19.587], [9.006, 8.443, 21.852], [0.256, 9.558, 22.137], [7.251, 0.426, 23.61], [0.401, 7.067, 19.498], [7.305, 8.619, 18.271], [0.282, 9.83, 19.978], [9.002, 1.722, 23.238], [5.505, 3.196, 21.854], [2.064, 5.737, 19.576], [5.508, 5.725, 21.662], [9.094, 4.625, 18.226], [5.529, 2.232, 13.808], [1.907, 0.762, 19.558], [1.659, 1.891, 17.763], [3.758, 0.423, 23.609], [2.008, 3.193, 21.849], [0.257, 2.866, 23.661], [8.968, 0.84, 19.652], [5.504, 0.473, 21.65], [3.757, 8.117, 23.666], [7.197, 4.54, 19.862], [2.007, 8.443, 21.852], [10.429, 4.112, 16.188], [5.508, 6.972, 23.248], [5.628, 7.446, 17.613], [3.804, 8.752, 18.095], [5.505, 1.719, 23.239], [7.282, 4.589, 16.489], [2.049, 9.865, 18.128], [0.249, 0.425, 23.609], [5.546, 0.787, 19.561], [0.12, 9.66, 16.378], [0.277, 3.381, 18.164], [3.451, 7.144, 19.247], [3.414, 6.691, 15.114], [8.939, 2.008, 17.688], [7.254, 5.676, 23.626], [9.006, 6.973, 23.248], [3.754, 2.865, 23.668], [3.757, 4.309, 22.143], [2.004, 0.47, 21.656], [5.602, 9.951, 18.023], [3.757, 5.675, 23.618], [5.702, 2.075, 17.838], [5.41, 5.97, 19.466], [8.989, 9.947, 18.209], [0.464, 6.586, 15.112], [1.809, 8.564, 14.451], [2.041, 4.44, 18.003], [8.752, 8.807, 13.878], [3.198, 2.815, 12.592], [5.338, 0.521, 15.954], [7.44, 1.224, 15.266], [0.514, 3.166, 12.27], [1.978, 0.35, 15.812], [4.038, 8.588, 13.63], [7.704, 9.326, 16.253], [-0.022, 7.725, 13.213], [3.699, 1.816, 19.462], [3.657, 1.982, 16.183], [9.088, 5.785, 16.197], [10.062, 3.317, 14.375], [0.167, 1.924, 19.741], [5.535, 5.921, 15.978]]}, "run_times": ["melt and quench of 2 cells with the learned potential PET-MAD, 64 runs (164 atoms): 2,525 to 8,018 s each on 4 vCPUs (AMD EPYC, Intel Xeon).", "r²SCAN relaxation in VASP, 128 runs (164 atoms): 1,011 to 12,956 s each on 16 vCPUs (AMD EPYC, Intel Xeon).", "HSE06 single point in VASP, 4 runs (164 atoms): 1,352 to 2,880 s each on 16 vCPUs (AMD EPYC)."]}